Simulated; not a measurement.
{"title": "On amorphous HfOF₂, one Hf atom takes 4 H in exchange for the surface's halide", "sort": "ligand exchange", "process": "A model of a step in thermal atomic layer etching. Materials and reagents are varied systematically, so this pair needn't be a known or workable etch.", "surface": "amorphous HfOF₂. The reacting atom is one of the top Hf atoms, chosen for its bonds to F. As prepared it has 6 F as neighbours, of which 1 F is terminal. But the starting surface here is a rebuilt form that a search found, 0.24 eV below the prepared one in r²SCAN+rVV10, in which the Hf atom has moved 2.1 Å and has 6 F and 1 O as neighbours.", "notation": "Each energy is that of its equation's right side less the left, so it's negative where energy is released. What isn't in square brackets is a gas.", "series": [{"series": "On fluorides and fluorinated surfaces, a metal atom takes 4 H in exchange for the surface's halide", "what_changes": "the surface", "here": "amorphous HfOF₂"}, {"series": "On amorphous HfOF₂, one Hf atom takes 4 of an anionic ligand in exchange for the surface's halide", "what_changes": "the ligand", "here": "H"}, {"series": "On amorphous HfOF₂, one Hf atom takes one H after another", "what_changes": "their number", "here": 4}, {"series": "On fluorides and fluorinated surfaces, a metal atom takes as many H as its valence", "what_changes": "the surface", "here": "amorphous HfOF₂"}], "method": {"slab": "The slab is the lowest of 16 melts that were quenched within about 25 ps by the learned potential PET-MAD with D3(BJ). Both its sides were relaxed in r²SCAN+rVV10 before its lowest atoms were held. For this record DFT relaxed all but the 36 held atoms of the slab's 104 (Hf₂₆O₂₆F₅₂), in a periodic cell of 11.80 by 11.80 Å at 90° (1.39 nm²) that is 32.5 Å high.", "dft": "Plane-wave PAW DFT in our DFT code, with a cutoff of 570 eV (around which the plane waves fade out), the Γ point alone, Gaussian smearing of 0.02 eV and a dipole correction. Each gas is one molecule in a box, at the same cutoff. Structures were converged on r²SCAN+rVV10's own forces, to 0.03 eV/Å unless a doubt says otherwise, by our optimiser, in which a learned potential only chooses the next point. Each energy is then a single point with a search for lower electronic states, magnetic ones included. The values in HSE06-D3(BJ), rev-vdW-DF2, RPBE and ωB97M-V are such single points on r²SCAN+rVV10's structures, and not those methods' own minima or saddles. RPBE has no dispersion term, so can put a state that dispersion binds, as it does a large adsorbed molecule, far too high.", "search": "Each changed surface was searched with the potential PET-MAD-S 1.6, learned from r²SCAN without spin, with D3(BJ) added, in 480 to 624 relaxations from random starts, short hot dynamics, ligands placed anew and hops of anions. Only forms in which every ligand is whole and bonded to the reacting atom, and no other metal atom has moved by over 1.6 Å, were counted. Those counts include a deeper search, from new starts and with more moves of anions, for the surface with 3 H on its Hf atom and 3 F fewer, the surface with 4 H on its Hf atom and 4 F fewer and the surface without its Hf atom and 4 F. The vacancy was also searched without the limit on moves, which gained 0.1 eV at most. More starts were then made from these states' forms and their relatives' (with other ligands, or more or fewer, on this slab or a like one), and most were first relaxed and ranked with a second learned potential. Such a start led DFT to the given form of [the starting surface] and [the surface with 3 H on its Hf atom and 3 F fewer]. This record's counts and times leave out that ranking, and the starts that weren't kept. Molecules' shapes and spins were searched with the learned potential OrbMol-v2. DFT relaxed the lowest one or few of each, and its own lowest is given. A lower form may exist."}, "known_errors": ["This sort missed our check against the temperatures at which chlorosilanes and TiCl₄ begin to etch fluoride powders, which tests only an order. Over 17 cases, the energy of an atom's whole removal from one flat face in r²SCAN+rVV10 put 28 of 38 like pairs (74%) in the measured order, where the mark was 75% and chance gives 50%. Those cases rest on seven slabs, and no other ligand or sort of surface was tested.", "A search with twice the effort and another seed led DFT to a form of one of the changed surfaces over 0.1 eV lower in 11 of 46 repeated cases (by up to 1.33 eV). Those repeats were made without any deeper search. On halides, slabs with 1.5 to 2.1 times the atoms changed 12 cases' energies by 0.076 eV on average (2.1% of their mean size), and by at most 0.22. VASP, on the same structures and where it found the same total moments, changed 26 cases' energies by 0.035 eV on average (1.3% of their mean size), and by at most 0.18. A finer k-mesh changed 24 cases' energies by 0.007 eV on average (0.2% of their mean size), and by at most 0.08.", "With two or more ligands on the atom, one search alone can miss a far lower form. ", "Molecules and crystals passed our check of the changes between like cases, against measured or tabulated enthalpies, which include the vibrations that these energies lack. r²SCAN+rVV10's mean errors, with their shares of the enthalpies' mean size, were 0.17 eV (5%) for 19 sublimations of halides, 0.10 eV (9%) for 13 gaseous dimers and adducts, 0.31 eV (33%) for 9 gas reactions that each exchange two to four F for Cl (half of it from InF₃ alone) and 0.33 eV (35%) for 4 reactions that form gaseous acetylacetonates. In the first two groups its values mostly lie above the enthalpies. On r²SCAN+rVV10's structures the four shares were 4, 8, 50 and 52% in HSE06-D3(BJ); 11, 10, 39 and 46% in rev-vdW-DF2; 43, 42, 41 and 53% in RPBE; 4, 5, 35 and 24% in ωB97M-V.", "Energies are electronic ones, extrapolated to no smearing, with no zero-point, thermal or entropy terms and no spin–orbit coupling. They hold for this slab and coverage, and the slab's size wasn't varied for this case.", "These are differences between minima. No barrier was calculated, nor any decomposition of the ligands, and each gas is the one written molecule, though some would condense or form larger ones."], "doubts": ["An amorphous surface has many unlike sites, and this is one site of one small model."], "values": [{"quantity": "energy to take up the last ligand from its acid", "definition": "[the surface with 3 H on its Hf atom and 3 F fewer] + H₂ → [the surface with 4 H on its Hf atom and 4 F fewer] + HF", "eV": {"r²SCAN+rVV10": 2.04, "HSE06-D3(BJ)": 1.76, "rev-vdW-DF2": 1.91, "RPBE": 1.69, "ωB97M-V": 1.94}, "agreement": "The 4 methods with dispersion agree on the sign, and span 0.28 eV, or 14% of r²SCAN+rVV10's value. RPBE, without dispersion, has the same sign as r²SCAN+rVV10."}, {"quantity": "energy for the atom to leave with its ligands", "definition": "[the surface with 4 H on its Hf atom and 4 F fewer] → [the surface without its Hf atom and 4 F] + HfH₄", "eV": {"r²SCAN+rVV10": 4.83, "HSE06-D3(BJ)": 4.64, "rev-vdW-DF2": 4.29, "RPBE": 2.8, "ωB97M-V": 4.7}, "agreement": "The 4 methods with dispersion agree on the sign, and span 0.54 eV, or 11% of r²SCAN+rVV10's value. RPBE, without dispersion, has the same sign as r²SCAN+rVV10."}, {"quantity": "energy for the atom to leave as its plain halide", "definition": "[the starting surface] → [the surface without its Hf atom and 4 F] + HfF₄", "eV": {"r²SCAN+rVV10": 3.19, "HSE06-D3(BJ)": 2.64, "rev-vdW-DF2": 2.25, "ωB97M-V": 3.29}}, {"quantity": "energy of the whole removal from this site", "definition": "[the starting surface] + 4 H₂ → [the surface without its Hf atom and 4 F] + HfH₄ + 4 HF", "eV": {"r²SCAN+rVV10": 12.82, "HSE06-D3(BJ)": 11.45, "rev-vdW-DF2": 11.66, "RPBE": 9.15, "ωB97M-V": 12.3}, "agreement": "The 4 methods with dispersion agree on the sign, and span 1.37 eV, or 11% of r²SCAN+rVV10's value. RPBE, without dispersion, has the same sign as r²SCAN+rVV10."}, {"quantity": "energy to take up the last ligand from another reagent", "definition": "[the surface with 3 H on its Hf atom and 3 F fewer] + SiH₄ → [the surface with 4 H on its Hf atom and 4 F fewer] + SiH₃F", "eV": {"r²SCAN+rVV10": 0.88, "HSE06-D3(BJ)": 0.76, "rev-vdW-DF2": 0.81, "RPBE": 0.72, "ωB97M-V": 0.84}, "agreement": "The 4 methods with dispersion agree on the sign, and span 0.12 eV, or 14% of r²SCAN+rVV10's value. RPBE, without dispersion, has the same sign as r²SCAN+rVV10."}, {"quantity": "energy of the whole removal from this site by that reagent", "definition": "[the starting surface] + 4 SiH₄ → [the surface without its Hf atom and 4 F] + HfH₄ + 4 SiH₃F", "eV": {"r²SCAN+rVV10": 8.19, "HSE06-D3(BJ)": 7.46, "rev-vdW-DF2": 7.26, "ωB97M-V": 7.89}}], "notes": ["In the search for the surface with 3 H on its Hf atom and 3 F fewer, the learned potential met a form 0.86 eV below the given one, in which a ligand broke up or bonded to another atom than a metal's, and which DFT didn't calculate. That potential is unreliable where electrons pass to such a metal: it put a hydride on ZrF₄ 2.2 eV lower with its H moved to an F, which in r²SCAN+rVV10 is 2.7 eV higher.", "With 3 H, a form with a ligand on a neighbouring atom may lie lower.", "In the search for the surface with 4 H on its Hf atom and 4 F fewer, the learned potential met a form 0.82 eV below its own lowest, in which a ligand broke up or bonded to another atom than a metal's, and which DFT didn't calculate. That potential is unreliable where electrons pass to such a metal: it put a hydride on ZrF₄ 2.2 eV lower with its H moved to an F, which in r²SCAN+rVV10 is 2.7 eV higher.", "With 4 H, a form with a ligand on a neighbouring atom may lie lower."], "states": {"about": "All of these are r²SCAN+rVV10's, unless a key names another method. An atom's number is its place in the cell, and a bonded neighbour is any atom within about 1.3 times the sum of the covalent radii. A slab's gap and edges are those of the whole thin slab at its k-points, surface states and underside included, so they aren't the material's own. Where a molecule has no bound empty level, its LUMO is a state of its box. The dipole is the whole cell's, and is positive where its positive end is on top. Numbers differ from state to state. Positions are those of the reacting atom, its ligands and their bonded neighbours, or of the atoms around a vacancy, with the vacuum along +z.", "each": [{"state": "the starting surface", "formula": "Hf₂₆O₂₆F₅₂", "other_starts_relaxed_by_dft_lie_higher_by_eV": [0.24], "bonded_neighbours_Å": {"Hf59": "F48 1.88, F13 2.02, F25 2.12, F28 2.12, F46 2.13, F42 2.18, O89 2.20"}, "bonds_that_tie_it_to_the_surface_Å": {"Hf59": [2.02, 2.12, 2.12, 2.13, 2.18, 2.2]}, "bader_charges_e": {"Hf59": 2.86}, "gap_eV": {"r²SCAN+rVV10": 4.99, "HSE06-D3(BJ)": 6.2}, "band_edges_from_the_vacuum_eV": {"r²SCAN+rVV10": {"highest_filled": -8.75, "lowest_empty": -3.75}, "HSE06-D3(BJ)": {"highest_filled": -9.54, "lowest_empty": -3.34}}, "dipole_e_Å": -0.16, "positions_Å": "F13 4.50 -0.51 15.27; F25 7.27 -3.07 15.65; F28 6.74 0.88 15.06; F42 4.94 -2.58 16.37; F46 8.11 -1.32 14.35; F48 6.92 -0.79 17.37; Hf59 6.40 -1.14 15.60; O89 5.67 -2.30 13.86"}, {"state": "the surface with 3 H on its Hf atom and 3 F fewer", "formula": "Hf₂₆H₃O₂₆F₄₉", "other_starts_relaxed_by_dft_lie_higher_by_eV": [0.12, 0.39, 0.46, 0.75, 0.97, 1.07, 1.07], "bonded_neighbours_Å": {"Hf56": "F45 1.88, F27 2.17, F43 2.17, H103 1.91, H102 1.97, H104 1.98, O86 2.17"}, "bonds_that_tie_it_to_the_surface_Å": {"Hf56": [2.17, 2.17, 2.17]}, "ligands'_bonds_to_metal_atoms_Å": ["H: H102–Hf53 2.03, H102–Hf56 1.97", "H: H103–Hf50 2.08, H103–Hf56 1.91", "H: H104–Hf50 2.00, H104–Hf56 1.98"], "rise_from_its_starting_place_Å": -0.03, "bader_charges_e": {"Hf56": 2.56, "H102": -0.53, "H103": -0.54, "H104": -0.55, "sum over the ligands": -1.62}, "gap_eV": {"r²SCAN+rVV10": 4.52, "HSE06-D3(BJ)": 5.54}, "dipole_e_Å": -0.1}, {"state": "the surface with 4 H on its Hf atom and 4 F fewer", "formula": "Hf₂₆H₄O₂₆F₄₈", "other_starts_relaxed_by_dft_lie_higher_by_eV": [0.27, 0.36, 0.83, 0.97, 1.02, 1.04], "bonded_neighbours_Å": {"Hf55": "F44 1.89, F28 2.16, H102 1.92, H101 1.96, H104 1.99, H103 2.00, O85 2.18"}, "bonds_that_tie_it_to_the_surface_Å": {"Hf55": [2.16, 2.18]}, "ligands'_bonds_to_metal_atoms_Å": ["H: H101–Hf52 2.00, H101–Hf55 1.96", "H: H102–Hf49 2.06, H102–Hf55 1.92", "H: H103–Hf52 2.03, H103–Hf55 2.00", "H: H104–Hf49 2.01, H104–Hf55 1.99"], "rise_from_its_starting_place_Å": -0.07, "bader_charges_e": {"Hf55": 2.47, "H101": -0.53, "H102": -0.54, "H103": -0.57, "H104": -0.56, "sum over the ligands": -2.2}, "gap_eV": {"r²SCAN+rVV10": 4.31, "HSE06-D3(BJ)": 5.28}, "band_edges_from_the_vacuum_eV": {"r²SCAN+rVV10": {"highest_filled": -8.17, "lowest_empty": -3.87}, "HSE06-D3(BJ)": {"highest_filled": -8.75, "lowest_empty": -3.46}}, "dipole_e_Å": -0.13, "positions_Å": "F28 6.71 0.87 15.06; F44 6.92 -0.97 17.33; Hf49 3.70 -2.54 14.74; Hf52 7.56 -3.24 13.55; Hf55 6.39 -1.21 15.53; O85 5.66 -2.32 13.79; H101 7.18 -3.00 15.49; H102 4.54 -0.74 15.27; H103 7.98 -1.42 14.34; H104 5.11 -2.60 16.17"}, {"state": "H₂", "formula": "H₂", "bonded_neighbours_Å": {"H1": "H2 0.74"}, "bader_charges_e": {"H1": 0.0, "H2": 0.0}}, {"state": "HF", "formula": "HF", "bonded_neighbours_Å": {"H1": "F2 0.92"}, "bader_charges_e": {"H1": 0.72, "F2": -0.72}}, {"state": "the surface without its Hf atom and 4 F", "formula": "Hf₂₅O₂₆F₄₈", "other_starts_relaxed_by_dft_lie_higher_by_eV": [0.02, 0.18, 0.25, 0.31], "bonded_neighbours_Å": {"O84": "Hf52 2.00, Hf49 2.10, Hf50 2.25", "F23": "Hf49 1.91", "Hf52": "F45 1.90, F11 2.25, O84 2.00, O91 2.01, O81 2.18, O86 2.30", "F26": "Hf61 1.88", "Hf49": "F23 1.91, F5 2.12, O99 2.01, O85 2.07, O84 2.10, O98 2.19", "Hf61": "F26 1.88, F47 2.04, F34 2.06, F6 2.07, F33 2.09, F9 2.13, F17 2.20", "F44": "Hf70 1.89", "Hf54": "O81 2.01, O96 2.01, O99 2.02, O94 2.08, F24 2.04, F36 2.16"}, "gap_eV": {"r²SCAN+rVV10": 5.14, "HSE06-D3(BJ)": 6.32}, "dipole_e_Å": -0.27, "positions_Å": "F23 4.69 -2.60 16.43; F26 7.35 1.70 15.04; F44 -0.54 -2.48 16.90; Hf49 3.75 -2.59 14.77; Hf52 7.45 -3.10 13.52; Hf54 4.78 -5.40 12.50; Hf61 6.44 1.83 13.40; O84 5.61 -2.37 13.82"}, {"state": "HfH₄", "formula": "HfH₄", "bonded_neighbours_Å": {"Hf1": "H2 1.82, H4 1.82, H3 1.82, H5 1.83"}, "bader_charges_e": {"Hf1": 2.21, "H2": -0.55, "H3": -0.55, "H4": -0.55, "H5": -0.55}, "homo_lumo_gap_eV": {"r²SCAN+rVV10": 4.67, "HSE06-D3(BJ)": 5.68}, "positions_Å": "Hf1 7.76 8.15 7.89; H2 7.14 9.23 6.56; H3 7.94 9.11 9.43; H4 9.38 7.47 7.40; H5 6.59 6.77 8.17"}, {"state": "HfF₄", "formula": "HfF₄", "bonded_neighbours_Å": {"Hf1": "F5 1.89, F2 1.89, F4 1.89, F3 1.89"}, "bader_charges_e": {"Hf1": 2.78, "F5": -0.69}}, {"state": "SiH₄", "formula": "SiH₄", "bonded_neighbours_Å": {"Si1": "H2 1.48, H4 1.48, H3 1.48, H5 1.48"}, "bader_charges_e": {"Si1": 2.77, "H5": -0.69}}, {"state": "SiH₃F", "formula": "SiH₃F", "bonded_neighbours_Å": {"Si1": "H3 1.48, H2 1.48, H4 1.48, F5 1.60"}, "bader_charges_e": {"Si1": 2.96, "H4": -0.7, "F5": -0.87}}]}, "run_times": ["r²SCAN+rVV10 relaxation in our DFT code, with the learned potential PET-MAD choosing the steps, 29 runs (99 to 104 atoms): 48 to 323 s each on 16 vCPUs (AMD EPYC, AMD EPYC 9755, Intel Xeon, Intel Xeon 6975P-C).", "r²SCAN+rVV10 single point in our DFT code, with a search for lower electronic states, 29 runs (99 to 104 atoms): 107 to 368 s each on 16 vCPUs (AMD EPYC, AMD EPYC 9755, Intel Xeon, Intel Xeon 6975P-C).", "search for low forms with the learned potential PET-MAD and D3(BJ), 11 runs (99 to 104 atoms): 1,495 to 4,129 s each on 16 vCPUs (AMD EPYC).", "search for low forms with the learned potential PET-MAD and D3(BJ) (104 atoms): 1,740 s on 32 vCPUs (AMD EPYC).", "rev-vdW-DF2 single point in our DFT code, with a search for lower electronic states, 5 runs (99 to 104 atoms): 53 to 120 s each on 16 vCPUs (AMD EPYC, AMD EPYC 9755).", "RPBE single point in our DFT code, with a search for lower electronic states, 5 runs (99 to 104 atoms): 50 to 140 s each on 16 vCPUs (AMD EPYC, AMD EPYC 9755, Intel Xeon).", "HSE06-D3(BJ) single point in our DFT code, with a search for lower electronic states, 3 runs (104 atoms): 22 to 24 s each on one H100.", "ωB97M-V single point in our DFT code, with a search for lower electronic states, 3 runs (104 atoms): 55 to 56 s each on one H100.", "search for a molecule's low forms with the learned potential OrbMol-v2, 6 runs (2 to 5 atoms): 13 to 18 s each on 8 vCPUs (AMD EPYC, Intel Xeon).", "r²SCAN+rVV10 relaxation of a molecule in our DFT code, with the learned potential OrbMol-v2 choosing the steps, 6 runs (2 to 5 atoms): 10 to 37 s each on 16 vCPUs (AMD EPYC).", "r²SCAN+rVV10 single point of a molecule in our DFT code, with a search for lower electronic states, 6 runs (2 to 5 atoms): 32 to 128 s each on 8 vCPUs (AMD EPYC).", "rev-vdW-DF2 single point of a molecule in our DFT code, with a search for lower electronic states, 6 runs (2 to 5 atoms): 16 to 40 s each on 8 vCPUs (AMD EPYC).", "RPBE single point of a molecule in our DFT code, with a search for lower electronic states, 6 runs (2 to 5 atoms): 8 to 22 s each on 8 vCPUs (AMD EPYC).", "HSE06-D3(BJ) single point of a molecule in our DFT code, with a search for lower electronic states, 5 runs (2 to 5 atoms): 19 to 55 s each on 8 vCPUs (AMD EPYC).", "ωB97M-V single point of a molecule in our DFT code, with a search for lower electronic states, 5 runs (2 to 5 atoms): 66 to 215 s each on 8 vCPUs (AMD EPYC).", "HSE06-D3(BJ) single point in our DFT code, with a search for lower electronic states, 2 runs (99 atoms): 599 to 848 s each on 16 vCPUs (AMD EPYC, Intel Xeon).", "ωB97M-V single point in our DFT code, with a search for lower electronic states, 2 runs (99 atoms): 1,665 to 1,842 s each on 16 vCPUs (AMD EPYC).", "HSE06-D3(BJ) single point of a molecule in our DFT code, with a search for lower electronic states (5 atoms): 11 s on one H200.", "ωB97M-V single point of a molecule in our DFT code, with a search for lower electronic states (5 atoms): 17 s on one H100."]}